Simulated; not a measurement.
{"formula": "ZrCu", "space_group": "P2_1/m", "property": "relaxed structure and formation energy", "method": {"name": "r²SCAN", "program": "dft", "known_error": "On alloys and other crystals with few anions or none in our tests, it missed measured formation enthalpies by 0.05 eV per atom and volumes by 1.5% on average. Its competing phases and elements may have used one too. Put on one zero, their energies agreed within 0.13 meV per atom in nine of ten, but about one magnetic run in fifty ended in another state."}, "notes": ["The hull is built from a list of measured and predicted phases of these elements, in the same method. Most of those were relaxed by a learned potential and then loosely by DFT, which in a few left the potential's cell as it was.", "In our tests the cohesive energies of 22 transition metals missed by 0.4 eV per atom on average, and a compound carries its elements' errors in proportion.", "The states at the Fermi level are averaged over about 0.1 eV.", "The formation energy is relative to ω-Zr (lower in r²SCAN than its usual form) and fcc Cu."], "structure": {"cell": {"a": 3.282, "b": 4.125, "c": 5.289, "beta": 103.26}, "sites": [["Zr", "2e", 0.1378, 0.25, 0.298], ["Cu", "2e", 0.4366, 0.25, 0.8559]], "relaxed_in": "r²SCAN", "before_relaxation": {"source": "a calculated one from the Materials Project", "space_group": "P2_1/m", "cell": {"a": 3.242, "b": 4.138, "c": 5.51, "beta": 105.91}, "sites": [["Zr", "2e", 0.1474, 0.25, 0.3063], ["Cu", "2e", 0.4408, 0.25, 0.8623]]}}, "values": {"formation_energy_eV_per_atom": -0.134, "energy_above_hull_meV_per_atom": 30, "cohesive_energy_eV_per_atom": 4.93, "band_gap_eV": 0.0, "states_at_fermi_level_per_eV_per_atom": 0.84, "unenhanced_sommerfeld_coefficient_mJ_per_K2_per_mol_of_atoms": 1.99, "density_g_per_cm3": 7.37, "volume_Å3_per_atom": 17.43, "magnetic_order": "none", "dimensions_of_bonding": 3, "is_polar": false, "nearest_neighbours_Å": {"Cu–Cu": 2.54, "Zr–Cu": 2.72}, "neighbours": {"Zr": "7 Cu at 2.72 to 2.89 Å and 6 Zr (2 at 3.24, 2 at 3.28 and 2 at 3.48 Å)", "Cu": "4 Cu (2 at 2.54 and 2 at 3.28 Å) and 7 Zr at 2.72 to 2.89 Å"}, "lowest_mixture_of_other_formulas": [{"formula": "Zr7Cu10", "space_group": "Cmce", "share_of_atoms": 0.654, "formation_energy_eV_per_atom": -0.183, "structure_is_from": "the Materials Project"}, {"formula": "Zr2Cu", "space_group": "I4/mmm", "share_of_atoms": 0.346, "formation_energy_eV_per_atom": -0.128, "structure_is_from": "the Materials Project"}], "energy_above_that_mixture_meV_per_atom": 30}, "measured": ["Measured on Cu50Zr50 (amorphous): density 7.3 g/cm³ (metallic glass).", "Measured on Zr50Cu50 (amorphous, metallic glass): density 7.33 g/cm³."], "notes_on_the_results": {"notes": ["DFT reaches this structure both by itself and after a learned potential has taken the relaxation's first steps. No distortion of lower symmetry was looked for, except any that an order of spins or orbitals brings, so the crystal may be unstable against one.", "Another structure of this formula, one from the Materials Project in space group Cm, lies 8 meV per atom below the crystal. That structure has a formation energy of −0.142 eV per atom and 17.4 Å³ per atom, and is listed with 8 atoms in its primitive cell. On its own mesh of k-points, that structure's gap is zero in r²SCAN. The Materials Project or the COD lists a sample in that space group.", "No lower state came from starting with parallel or opposed spins."]}, "run_times": {"relaxation_and_ground_state": ["r²SCAN single point, 17 runs: from 8 s (4 atoms, 440 k-points, light settings) to 35 s (8 atoms, 240 k-points, spin-polarised, light settings) on 4 vCPUs (AMD EPYC), summing to 5.9 min.", "r²SCAN relaxation, 2 runs (4 atoms): 12 s (216 k-points, 4 steps) and 32 s (528 k-points, 11 steps) on 4 vCPUs (AMD EPYC).", "r²SCAN relaxation, 2 runs (4 atoms): 15 s (560 k-points, 11 steps) and 24 s (2,992 k-points, 7 steps) on 16 vCPUs (AMD EPYC).", "r²SCAN single point with band energies (4 atoms, 600 k-points, bands at 834 k-points): 7 s on 16 vCPUs (AMD EPYC).", "Together these used 39 vCPU-minutes."]}}